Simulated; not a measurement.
{"formula": "NbV3Se2S6", "space_group": "Pmm2", "property": "magnetic moments under pressure", "method": {"name": "r²SCAN+rVV10, from cells of slightly less and more volume with the shape and atoms relaxed, at 0 K", "program": "dft", "known_error": "In our tests of r²SCAN on three strongly magnetic metals, the net moment's fall with pressure was within 12% of the measured one in two of them, but three times too small in YFe₂, and in 29 crystals whose d ln m/d ln V was 1 or more, another meta-GGA found no magnetic order in half, and typically differed by a factor of two in the rest."}, "notes": ["Its molecules, chains or layers are only weakly bound to one another, so the modulus, and any slope per GPa, is rough.", "The remaining notes are on the crystal's structure and ground state.", "r²SCAN+rVV10 can give a metal moments that are too large, or that the real one lacks, and can choose the wrong order."], "caution": "The crystal's structure or ground state is in some doubt; see the notes after the results.", "structure": {"cell": {"a": 3.264, "b": 12.424, "c": 5.642}, "sites": [["Nb", "1a", 0, 0, 0], ["V", "1b", 0, 0.5, 0.3429], ["V", "1c", 0.5, 0, 0.4992], ["V", "1d", 0.5, 0.5, 0.8271], ["Se", "2g", 0, 0.3723, 0.0021], ["S", "2g", 0, 0.1213, 0.3411], ["S", "2h", 0.5, 0.1247, 0.8239], ["S", "2h", 0.5, 0.3815, 0.5014]], "relaxed_in": "r²SCAN+rVV10", "starting_structure": "a calculated one, made by putting other elements into a structure from the Materials Project or the Crystallography Open Database and relaxing it with the learned potential PET-OMat"}, "values": {"log_moment_slope_with_log_volume": 0.63, "hydrostatic_bulk_modulus_GPa": 34.6}, "ground_state": {"method": "r²SCAN+rVV10", "program": "dft", "energy_above_hull_meV_per_atom": 57, "magnetic_order": "ferrimagnetic", "kind_of_order_is_decided_in_this_method": false}, "notes_on_the_results": {"notes": ["With 2% less and more volume (steps of 0.02 in ln V), and the shape and atoms relaxed, in the same magnetic order, the pressure changes by +0.78 and −0.61 GPa, which is a bulk modulus of 34.6 GPa. Each 1% of volume changes a by 0.13%, b by 0.76% and c by 0.11%.", "The integral of the spin density's size, which is 0.44 μB per atom, changes by −1.37% when squeezed and by +1.15% when stretched, so d ln m/d ln V is 0.63. The net moment changes by +0.020 and −0.015 μB per formula unit.", "The remaining notes are on the crystal's structure and ground state.", "The magnetic order is undecided, since the lowest states are too close to rank with confidence.", "The ground state's bands, in r²SCAN+rVV10, touch or overlap only slightly, and that functional can close a real gap."]}, "run_times": {"this_property": ["r²SCAN+rVV10 relaxation in a fixed cell, 6 runs (12 atoms, 396 k-points, spin-polarised): from 48 s (4 steps) to 80 s (6 steps) on 16 vCPUs, summing to 6.3 min."]}}